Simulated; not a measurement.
{"formula": "Ca3CuAl4", "space_group": "Pmmn", "property": "optical response and colour of a metal", "method": {"name": "r²SCAN", "program": "dft", "known_error": "In our tests on 21 metals, its reflectance near 633 nm missed the measured one by 4 percentage points in the median, but by 19 to 28 in copper, TiN and AuAl₂, and in an earlier test by 38 in VN."}, "notes": ["The spectrum is that of independent particles, without local fields or spin–orbit coupling. The free electrons' damping isn't calculated, but taken as 0.1 eV. The transitions between bands are smeared by 0.1 eV, and their lifetimes, which would smooth peaks and dips, are left out.", "A reflectance is a flat surface's at normal incidence, and the colour is that of its mirror reflection in daylight. They and ε are means over polarisations. The film is free-standing and has that mean ε, and the sunlight is AM1.5G. The sphere is far smaller than the wavelength, and a value for a range is a mean over photon energy. The dip is the lowest clear local minimum from 390 to 750 nm, and its place is only rough.", "The lowest plasmon is taken as the first energy at which ε₁ rises through zero with an ε₂ under 2, or under 5 if that zero is sharp. The strongest peak of energy loss can lie far higher. Over 8 eV ε₁ often grazes zero, so the plasmon can be many eV wide, and another zero could have counted. Its energy hasn't been tested against measurement."], "structure": {"origin_choice": 2, "cell": {"a": 5.597, "b": 11.511, "c": 6.018}, "sites": [["Ca", "2a", 0.25, 0.25, 0.0304], ["Ca", "4e", 0.25, 0.5112, 0.6895], ["Cu", "2b", 0.25, 0.75, 0.8256], ["Al", "4e", 0.25, 0.63, 0.1766], ["Al", "4f", 0.0029, 0.25, 0.5218]], "relaxed_in": "r²SCAN", "starting_structure": "a calculated one from the Alexandria database"}, "values": {"unscreened_plasma_energy_of_free_electrons_eV": 3.1, "least_unscreened_plasma_energy_over_polarisations_eV": 0.98, "polarisation_of_plasmon_and_onset": "along a", "lowest_plasmon_eV": 12.0, "interband_onset_eV": null, "reflectance_percent": {"450 nm": 49, "550 nm": 56, "633 nm": 57, "650 nm": 58}, "permittivity_at_633_nm": {"ε1": -3.9, "ε2": 19}, "dip_in_reflectance": {"wavelength_nm": 440, "reflectance_percent": 49}, "interband_ε2": {"0.5 eV": 24, "0.75 eV": 25, "1 eV": 34, "1.25 eV": 31, "1.5 eV": 25, "2 eV": 18, "3 eV": 12, "5 eV": 4.8}, "plasmonic_quality_−ε1/ε2_at_633_nm": 0.21, "colour_CIELAB": {"L*": 80, "a*": -1, "b*": 6, "C*": 6}, "sunlight_absorbed_by_an_opaque_piece_percent": 42, "daylight_through_a_10_nm_film_percent": 27, "width_of_hyperbolic_range_eV": 0.23, "absorption_of_a_small_sphere_in_water_um2_per_um3": {"400 to 700 nm": 19, "700 to 1350 nm": 5.2}, "mean_interband_ε2_from_800_to_2500_nm": 28}, "ground_state": {"method": "r²SCAN", "program": "dft", "energy_above_hull_meV_per_atom": 50, "magnetic_order": "none"}, "notes_on_the_results": {"notes": ["The free electrons' plasma energy is 3.10 eV (4.0 along a, 1.0 along b and 3.4 along c). The plasmon is given for light polarised along a, where the crystal conducts best. That polarisation's ε₁ first rises through zero at 0.90 eV, but with an ε₂ of 27 that is too damped to count as a plasmon. The lowest zero that is sharp, or has little loss, is the plasmon at 12.00 eV.", "Up to 8 eV, the mean ε₂ of the transitions between bands has a local peak of 34 at 1.1 eV. For light polarised along a, the ε₂ of the transitions between bands is already over 1 at 0.3 eV, the lowest energy that is looked at, so no onset is given. A clear window, in which it stays under 1 just above the plasmon, is looked for only where the plasmon lies under 5 eV.", "At 633 nm, depending on the polarisation, it reflects 62% along a, 56% along b and 54% along c, a contrast of 8 points.", "The absorption of a small sphere of it in water has no strong, clear peak between 0.5 and 5 eV, but rises to 108 μm² per μm³ by 5 eV. The sphere's plasmon needs ε₁ near −3.5 and a small ε₂.", "From 0.3 eV, the lowest energy that is looked at, to 0.53 eV the crystal is hyperbolic: ε₁ is negative for one polarisation and positive for another, and in both larger in size than ε₂. The loss matters least at 0.40 eV, where ε is −79 + 51i along a, 29 + 19i along b and −53 + 60i along c. Its upper end is set by the negative ε₁, and just beyond it ε is −32 + 33i along a."]}, "run_times": {"this_property": ["r²SCAN single point with independent-particle optics (16 atoms, 168 k-points, 84-point k-mesh for the optics, 200 bands, k·p interpolation between the k-points): 51 s on 16 vCPUs (AMD EPYC)."]}}